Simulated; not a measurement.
{"formula": "Y2TiSnO7", "space_group": "Imma", "property": "Seebeck coefficient against doping and temperature", "of": {"carriers": "electrons"}, "method": {"name": "Boltzmann equation at a constant relaxation time, on HSE06's bands with spin–orbit coupling, as our own script fitted them to its levels and r²SCAN's", "program": "The DFT code and BoltzTraP2 26.3.1", "known_error": "In our only tests with gaps over 1 eV in r²SCAN, on three oxides and TiCoSb, whose gaps reach 2.2 eV, it fell short of all 14 measured coefficients, typically by a third."}, "notes": ["BoltzTraP2 interpolated the bands from 139 k-points that symmetry leaves distinct, and misses further points near the edges by about 3 meV.", "Each mass is that of one parabolic band with as many electrons and the same conductivity or Seebeck coefficient.", "The values without an axis are for grains of all orientations side by side.", "While one sign of carrier conducts, the coefficient depends on how the relaxation time changes with energy, and not on its length. The second set of values has scattering in proportion to the density of states, which in doped crystals missed measurements by more, nearly always falling short, and sometimes had the wrong sign.", "Doping only moves the Fermi level in the static crystal's bands, which is crude at 10²¹ per cm³. Phonon drag and polarons are left out, and whether the crystal can be so doped or so heated isn't calculated.", "The remaining notes are on the crystal's structure and ground state.", "In a wide-gap oxide of Ti, V, Nb, Ta, Mo or W, the gap in r²SCAN is typically 0 to 15% below the measured edge of absorption, by our tests."], "caution": "Some of these results are doubtful; see the notes after them.", "structure": {"cell": {"a": 7.226, "b": 7.263, "c": 10.255}, "sites": [["Y", "4a", 0, 0, 0], ["Y", "4c", 0.25, 0.25, 0.25], ["Ti", "4b", 0, 0, 0.5], ["Sn", "4d", 0.25, 0.25, 0.75], ["O", "4e", 0, 0.25, 0.1265], ["O", "4e", 0, 0.25, 0.4303], ["O", "4e", 0, 0.25, 0.8435], ["O", "16j", 0.2039, 0.0354, 0.6246]], "relaxed_in": "r²SCAN", "starting_structure": "a calculated one from the Materials Project"}, "values": {"net_doping_per_cm3": [1e+18, 1e+19, 1e+20, 1e+21], "seebeck_coefficient_microvolt_per_K": {"300 K": [-562, -365, -180, -63], "600 K": [-678, -480, -288, -133], "900 K": [-758, -560, -365, -188]}, "seebeck_coefficient_with_scattering_by_density_of_states_microvolt_per_K": {"300 K": [-497, -301, -121, 9], "600 K": [-596, -398, -205, -37], "900 K": [-669, -471, -274, -92]}, "seebeck_coefficient_by_axis_microvolt_per_K": {"a": {"300 K": [-564, -367, -181, -48], "600 K": [-662, -464, -270, -100], "900 K": [-726, -528, -332, -147]}, "b": {"300 K": [-562, -365, -182, -81], "600 K": [-698, -500, -309, -164], "900 K": [-788, -590, -394, -218]}, "c": {"300 K": [-559, -362, -177, -51], "600 K": [-663, -465, -272, -108], "900 K": [-734, -535, -339, -158]}}, "conductivity_over_relaxation_time_1e18_per_ohm_m_s": {"300 K": [0.015, 0.15, 1.4, 8.7], "600 K": [0.0098, 0.098, 0.93, 6.7], "900 K": [0.0062, 0.062, 0.6, 4.9]}, "conductivity_over_relaxation_time_by_axis_1e18_per_ohm_m_s": {"a": {"300 K": [0.015, 0.15, 1.5, 8.8], "600 K": [0.0099, 0.098, 0.93, 6.1], "900 K": [0.0056, 0.055, 0.54, 4.0]}, "b": {"300 K": [0.018, 0.18, 1.7, 12], "600 K": [0.013, 0.13, 1.2, 9.8], "900 K": [0.0092, 0.092, 0.91, 7.9]}, "c": {"300 K": [0.01, 0.1, 0.97, 5.7], "600 K": [0.0066, 0.065, 0.62, 4.1], "900 K": [0.0038, 0.038, 0.36, 2.8]}}, "fermi_level_above_the_conduction_band_bottom_eV": {"300 K": [-0.1, -0.04, 0.03, 0.15], "600 K": [-0.28, -0.16, -0.04, 0.11], "900 K": [-0.5, -0.32, -0.14, 0.05]}, "conductivity_mass_in_electron_masses": {"300 K": [1.9, 1.9, 2.1, 3.2], "600 K": [2.9, 2.9, 3.0, 4.2], "900 K": [4.6, 4.6, 4.7, 5.8]}, "seebeck_mass_in_electron_masses": {"300 K": [1.7, 1.7, 1.7, 2.2], "600 K": [2.1, 2.1, 2.1, 2.6], "900 K": [2.6, 2.6, 2.6, 2.9]}, "highest_power_factor_over_relaxation_time_1e10_W_per_m_K2_s": {"300 K": 4.6, "600 K": 12, "900 K": 17}, "doping_at_that_power_factor_per_cm3": {"300 K": 2e+20, "600 K": 8e+20, "900 K": 1e+21}, "seebeck_coefficient_at_that_power_factor_microvolt_per_K": {"300 K": -146, "600 K": -143, "900 K": -188}, "gap_of_these_bands_eV": 4.61}, "ground_state": {"method": "r²SCAN", "program": "dft", "energy_above_hull_meV_per_atom": 10, "magnetic_order": "none"}, "notes_on_the_results": {"notes": ["The bands are r²SCAN's, corrected by a fit to HSE06's own levels at 36 k-points. Near the edges the fit misses a point that is left out of it by about 6 meV, on average.", "The bands have a gap of 4.61 eV, against a gap of 3.39 eV in r²SCAN with spin–orbit coupling.", "Within 0.3 eV of their bottom, the conduction bands have minima at Γ (one valley) and at the zone-boundary point k = (0, 0, 1) (one valley, 0.28 eV higher). Here k is in the reciprocal axes of the conventional cell. Valleys with a barrier of under 15 meV between them count as one.", "The highest power factor is sought among the dopings of 10¹⁷ to 10²¹ per cm³ that give the coefficient the carriers' own sign, and leave the Fermi level within 0.5 eV of the gap. At 900 K it is still rising at one of those limits."]}, "run_times": {"this_property": ["r²SCAN+SOC single point with band energies, 6 runs (22 atoms, 48 k-points): from 15 s (bands at 6 k-points) to 44 s (bands at 57 k-points) on 16 vCPUs (AMD EPYC), summing to 2.5 min.", "Gaussian-process model of a hybrid's correction to the bands, 3 runs: 1 to 2 s each on 4 vCPUs (AMD EPYC), summing to 5 s.", "HSE06+SOC single point with band energies, 3 runs (22 atoms, 16 k-points, light settings): from 51 s (bands at 12 k-points) to 2.1 min (bands at 9 k-points) on 32 vCPUs, summing to 4.3 min.", "BoltzTraP2, band interpolation and Boltzmann transport (22 atoms, 16 bands, 139 irreducible k-points): 7 s on 4 vCPUs (AMD EPYC).", "BoltzTraP2, band interpolation and search for valleys (22 atoms, 16 bands, 139 irreducible k-points): 3 s on 4 vCPUs (AMD EPYC).", "Together these used 3.0 vCPU-hours."]}}